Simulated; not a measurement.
{"material": "amorphous C₅₀H₅₀ at 1.337 g/cm³", "family": "covalent amorphous films", "design": {"base": "C", "second": "H", "second_percent": 50, "third": null, "third_percent": 0, "fourth": null, "fourth_percent": 0, "packing": 60}, "nominal_atomic_percent": {"C": 50.0, "H": 50.0}, "method": "One cell of this glass, which learned potentials quenched from the melt and DFT then relaxed. One cell's values scatter about the glass's. Springs hindered gas molecules from forming while it was hot, and where there is Si they also hinder any O from bonding to C or H. The density is an input. So fast a quench leaves far more dangling bonds than a real film has, and the composition may really crystallise or unmix. VASP then calculated the cells in r²SCAN+rVV10 at one k-point, without spin. A cell counts as relaxed if no force is over 0.15 eV/Å. A learned potential proposes how the ions follow a strain or a field, and directions in which it slides are pinned. That can leave one cell's modulus a fifth too high. The moduli are Voigt's averages, an upper bound. Neighbours are counted within 0.4 Å of the sum of their covalent radii but not across four-membered rings, and their means are over the atoms other than hydrogen. The mean bond length averages each kind of bond's median, and leaves out bonds to hydrogen. The formation energy is from the elements' crystals and molecules, whose runs had their own cutoff and k-meshes, with no correction. The electrons' responses are plain r²SCAN's. The spectrum is of independent electrons on a finer mesh, with the empty bands raised by HSE06's shift. The index is at 633 nm, from ε∞ in a finite field, with that spectrum's dispersion. A defect's absorption can pull a cell's index below √ε∞.", "check_against_measurements": {"summary": "Against measurements on deposited films, at their measured densities, this method's mean error, and its root-mean-square error in a change, were: Young's modulus 15% high and 31% (9 cases, and 4 with no value); index 31% high and 76% (10 cases, and 7 with no value); dielectric constant κ 4% low and 23% (13 cases, and 1 with no value). Over amorphous materials of all sorts, they were 1% high and 2% for 50 bond lengths, and 1% high and 13% for 53 coordination numbers. The index did no better than predicting no change. No formation energy or thermal conductivity was compared.", "properties": {"Young's modulus": {"bar": "missed, with an error in a change of 31%, against a bar of 22% and 143% for predicting no change", "least_change_taken_as_resolved": "37%"}, "dielectric constant κ": {"bar": "missed, with an error in a change of 23%, against a bar of 15% and 40% for predicting no change", "least_change_taken_as_resolved": "27%"}, "mean bond length": {"bar": "missed, with an error in a change of 2.7% among films, against a bar of 2% and 22% for predicting no change", "least_change_taken_as_resolved": "4%"}, "mean coordination number": {"bar": "missed, with an error in a change of 13% (15% among films), against a bar of 10% and 69% for predicting no change", "least_change_taken_as_resolved": "17%"}}, "failed": {"refractive index": "an error in a change of 76%, against a bar of 3.5% and 18% for predicting no change"}}, "atoms_in_the_cell": {"C": 76, "H": 76}, "density_g_per_cm3": 1.337, "youngs_modulus_gpa": 38.412, "mean_coordination": 3.263, "mean_bond_length_angstrom": 1.424, "formation_energy_ev_per_atom": 0.028, "pressure_gpa": 1.198, "bulk_modulus_gpa": 35.414, "shear_modulus_gpa": 14.558, "failures": [], "structure_from_the_learned_potential": {"cubic_cell_side_angstrom": 10.711, "positions_angstrom": {"C": [[2.894, 5.696, 2.481], [8.948, 6.221, 9.121], [9.675, 7.507, 2.754], [0.049, 1.714, 2.339], [8.117, 8.95, 5.831], [3.102, 7.118, 2.04], [7.114, 3.951, 1.374], [0.265, 4.822, 6.364], [3.998, 3.399, 2.631], [2.894, 10.088, 9.826], [9.388, 8.507, 3.795], [3.97, 5.423, 9.123], [8.138, 8.535, 4.478], [5.734, 1.314, 6.778], [4.758, 7.79, 6.909], [3.918, 6.774, 8.934], [1.715, 4.695, 5.969], [2.132, 4.81, 1.574], [5.591, 1.027, 8.065], [0.871, 10.375, 6.307], [6.721, 8.068, 2.504], [2.701, 3.351, 8.81], [5.839, 8.142, 6.086], [5.262, 4.666, 9.116], [8.214, 9.97, 10.043], [9.98, 0.58, 8.103], [6.366, 7.916, 10.3], [4.687, 1.425, 4.535], [5.089, 0.534, 5.668], [8.492, 3.749, 0.921], [10.496, 9.134, 4.406], [5.358, 7.935, 0.468], [1.589, 1.476, 7.775], [5.704, 8.069, 4.679], [10.38, 9.778, 5.646], [9.891, 8.41, 0.348], [3.434, 0.104, 1.45], [1.558, 2.589, 8.625], [3.503, 7.633, 6.307], [0.588, 0.619, 7.408], [5.588, 1.774, 3.53], [6.144, 8.083, 8.882], [3.093, 2.952, 3.592], [9.948, 7.071, 8.87], [9.127, 1.829, 7.764], [1.737, 9.538, 10.223], [4.33, 7.684, 2.686], [10.53, 8.037, 9.78], [1.189, 8.893, 3.97], [10.058, 7.523, 1.438], [8.264, 5.413, 8.083], [5.236, 2.746, 2.561], [3.281, 7.787, 4.958], [6.265, 2.927, 1.531], [7.03, 8.612, 6.672], [3.421, 1.99, 4.517], [6.93, 1.097, 3.487], [3.608, 4.545, 1.783], [5.817, 4.782, 5.254], [6.871, 8.169, 3.875], [10.496, 2.234, 0.906], [4.974, 7.586, 8.302], [5.481, 7.859, 1.903], [2.755, 4.687, 9.153], [1.857, 7.978, 4.689], [4.419, 7.866, 4.079], [8.198, 9.569, 8.62], [10.326, 2.633, 3.47], [0.962, 8.663, 9.403], [9.206, 9.639, 6.396], [9.129, 10.102, 7.743], [7.132, 8.751, 8.079], [7.274, 4.488, 4.945], [3.792, 0.184, 10.695], [9.052, 2.542, 0.764], [8.992, 9.506, 0.362]], "H": [[2.069, 3.675, 6.08], [2.926, 7.21, 8.96], [0.041, 3.634, 3.381], [1.494, 9.548, 6.692], [0.109, 1.454, 0.212], [9.247, 2.762, 3.51], [2.551, 1.321, 7.291], [3.216, 9.896, 8.804], [1.371, 9.699, 0.521], [1.839, 5.243, 0.631], [5.718, 5.418, 6.132], [3.376, 9.779, 1.777], [6.896, 4.915, 1.826], [3.798, 1.229, 10.363], [7.581, 8.21, 1.875], [2.476, 0.579, 1.646], [6.564, 1.985, 1.075], [1.674, 9.539, 3.246], [7.844, 5.41, 4.81], [7.377, 7.761, 10.63], [4.818, 10.541, 10.552], [10.649, 2.222, 4.429], [1.242, 7.459, 5.42], [3.631, 2.891, 8.483], [6.071, 5.295, 9.469], [8.544, 6.177, 10.127], [1.52, 0.122, 5.557], [8.41, 1.666, 0.767], [1.116, 1.519, 2.439], [9.668, 2.749, 7.962], [7.29, 5.854, 7.864], [10.497, 6.579, 1.122], [10.374, 7.079, 7.868], [5.247, 3.872, 5.434], [0.133, 4.695, 7.437], [9.722, 6.512, 3.19], [2.78, 5.562, 3.545], [8.218, 1.824, 8.362], [6.068, 1.613, 8.841], [2.113, 3.392, 3.641], [2.364, 5.32, 6.578], [3.194, 7.117, 0.96], [8.849, 1.82, 6.71], [6.861, 0.112, 3.014], [5.792, 10.494, 5.312], [4.275, 4.805, 0.972], [8.72, 9.88, 1.347], [5.204, 3.797, 9.769], [8.082, 4.391, 8.414], [4.232, 10.691, 6.058], [2.2, 7.678, 2.272], [5.513, 4.308, 8.116], [7.372, 3.908, 4.029], [4.374, 8.141, 0.079], [7.428, 10.661, 10.333], [1.348, 8.434, 8.413], [10.261, 0.746, 2.454], [4.173, 0.601, 2.065], [1.852, 4.989, 4.935], [7.754, 3.924, 5.746], [4.992, 0.186, 8.38], [7.33, 0.93, 4.486], [2.699, 1.711, 5.271], [0.621, 2.93, 9.046], [2.643, 7.483, 6.944], [6.355, 2.153, 6.477], [7.661, 1.677, 2.936], [1.827, 5.241, 9.257], [10.149, 0.596, 9.183], [5.335, 5.297, 4.425], [1.435, 4.097, 1.976], [8.815, 5.399, 7.153], [9.143, 4.617, 0.966], [10.352, 4.082, 5.863], [0.394, 3.113, 0.706], [10.576, 5.804, 6.1]]}}, "structure_relaxed_by_dft": {"cubic_cell_side_angstrom": 10.711, "positions_angstrom": {"C": [[2.863, 5.72, 2.484], [8.845, 6.253, 9.018], [9.792, 7.466, 2.799], [0.1, 1.683, 2.338], [8.148, 8.968, 5.849], [3.122, 7.138, 2.054], [7.083, 3.959, 1.453], [0.228, 4.878, 6.35], [3.906, 3.387, 2.603], [2.822, 10.081, 9.842], [9.437, 8.464, 3.847], [4.031, 5.453, 9.155], [8.182, 8.507, 4.506], [5.781, 1.177, 6.648], [4.808, 7.759, 6.959], [3.976, 6.816, 9.029], [1.678, 4.676, 5.974], [2.044, 4.859, 1.597], [5.528, 1.046, 7.946], [0.917, 10.381, 6.343], [6.763, 8.026, 2.538], [2.777, 3.371, 8.836], [5.882, 8.116, 6.125], [5.329, 4.71, 9.088], [8.253, 10.078, 10.054], [10.002, 0.63, 8.116], [6.4, 7.993, 10.345], [4.627, 1.393, 4.473], [5.038, 0.449, 5.567], [8.45, 3.78, 0.968], [10.544, 9.08, 4.468], [5.381, 7.999, 0.512], [1.641, 1.489, 7.814], [5.745, 8.01, 4.718], [10.428, 9.762, 5.688], [9.784, 8.371, 0.364], [3.447, 0.027, 1.466], [1.621, 2.611, 8.658], [3.556, 7.542, 6.361], [0.623, 0.643, 7.448], [5.513, 1.754, 3.455], [6.183, 8.153, 8.925], [3.019, 2.944, 3.584], [9.886, 7.082, 8.842], [9.185, 1.904, 7.778], [1.665, 9.53, 10.258], [4.358, 7.663, 2.725], [10.446, 8.023, 9.785], [1.224, 8.813, 4.012], [10.03, 7.483, 1.45], [8.211, 5.511, 7.901], [5.15, 2.747, 2.511], [3.324, 7.71, 5.014], [6.17, 2.975, 1.468], [7.063, 8.631, 6.699], [3.369, 1.978, 4.502], [6.837, 1.047, 3.339], [3.517, 4.546, 1.768], [5.798, 4.734, 5.183], [6.913, 8.114, 3.91], [10.465, 2.251, 0.938], [5.021, 7.626, 8.36], [5.51, 7.848, 1.941], [2.822, 4.703, 9.202], [1.904, 7.933, 4.766], [4.456, 7.805, 4.122], [8.215, 9.645, 8.624], [10.335, 2.518, 3.524], [0.881, 8.667, 9.43], [9.232, 9.672, 6.408], [9.135, 10.171, 7.744], [7.169, 8.797, 8.102], [7.259, 4.403, 4.915], [3.754, 0.159, 10.699], [9.017, 2.561, 0.896], [8.955, 9.52, 0.394]], "H": [[1.977, 3.635, 6.079], [2.988, 7.27, 9.116], [10.581, 3.581, 3.407], [1.571, 9.58, 6.727], [0.036, 1.487, 0.202], [9.255, 2.467, 3.663], [2.606, 1.309, 7.338], [3.121, 9.903, 8.807], [1.32, 9.681, 0.568], [1.732, 5.291, 0.655], [5.692, 5.432, 6.017], [3.369, 9.688, 1.75], [6.9, 4.869, 2.028], [3.735, 1.219, 10.399], [7.621, 8.183, 1.904], [2.505, 0.514, 1.717], [6.383, 2.087, 0.862], [1.688, 9.428, 3.243], [7.845, 5.306, 4.704], [7.406, 7.789, 10.683], [4.783, 10.537, 10.498], [0.094, 2.166, 4.45], [1.296, 7.455, 5.535], [3.706, 2.908, 8.506], [6.145, 5.338, 9.438], [8.384, 6.174, 10.0], [1.54, 0.148, 5.579], [8.381, 1.692, 1.047], [1.186, 1.577, 2.395], [9.744, 2.811, 8.003], [7.219, 5.926, 7.696], [10.519, 6.568, 1.11], [10.343, 7.118, 7.852], [5.22, 3.837, 5.419], [0.072, 4.766, 7.426], [10.098, 6.53, 3.274], [2.762, 5.578, 3.553], [8.257, 1.908, 8.358], [6.086, 1.587, 8.705], [2.04, 3.388, 3.659], [2.351, 5.266, 6.596], [3.246, 7.13, 0.971], [8.936, 1.914, 6.712], [6.737, 0.126, 2.745], [5.681, 10.382, 5.152], [4.175, 4.794, 0.941], [8.73, 9.934, 1.38], [5.3, 3.824, 9.726], [8.062, 4.45, 8.129], [4.166, 10.647, 5.99], [2.225, 7.723, 2.258], [5.551, 4.379, 8.067], [7.358, 3.738, 4.054], [4.399, 8.263, 0.137], [7.604, 0.21, 10.298], [1.28, 8.448, 8.439], [10.393, 0.669, 2.422], [4.221, 0.482, 2.075], [1.846, 4.974, 4.942], [7.724, 3.904, 5.771], [4.757, 0.368, 8.294], [7.243, 0.751, 4.309], [2.664, 1.703, 5.278], [0.688, 2.968, 9.085], [2.702, 7.367, 7.006], [6.565, 1.856, 6.312], [7.583, 1.671, 2.853], [1.884, 5.244, 9.335], [10.139, 0.613, 9.21], [5.332, 5.199, 4.309], [1.335, 4.175, 2.038], [8.784, 5.605, 6.985], [9.083, 4.665, 0.896], [10.284, 4.164, 5.843], [0.349, 3.142, 0.724], [10.596, 5.881, 6.074]]}}, "run_times": ["melt and quenches on learned NEPs in LAMMPS, and an anneal on PET-MAD-S 1.6, 6 runs (152 atoms): 7,470 to 9,000 s each on 4 vCPUs (AMD EPYC).", "r²SCAN+rVV10 relaxation in VASP, 4 runs (152 atoms): 888 to 2,367 s each on 16 vCPUs (AMD EPYC, Intel Xeon).", "a step, with no result, 3 runs: 76 to 2,284 s each on 16 vCPUs (AMD EPYC, Intel Xeon).", "r²SCAN+rVV10 elastic constants in VASP, 4 runs (152 atoms): 869 to 1,701 s each on 16 vCPUs (AMD EPYC, Intel Xeon).", "HSE06 levels in VASP, 3 runs (152 atoms): 109 to 944 s each on 16 vCPUs (AMD EPYC).", "r²SCAN optical spectrum in VASP, 3 runs (152 atoms): 436 to 809 s each on 16 vCPUs (AMD EPYC)."]}